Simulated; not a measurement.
{"series": "on Si(100)-(2×1), with one H on each dimer atom: a precursor of Al swaps Me for the hydrogen of Si–H", "what_changes": "the rest of the precursor", "about": "These values are gathered from the members' own records, and the series may have further members that aren't given here. A pair of members is compared in the methods that have both. The methods disagree on it if two put it in opposite orders, each by more than any stated margin, and it's otherwise too close to tell if one is within that margin. Signs are counted likewise. A percentage is null where the mean size is within the margin. Agreement between methods doesn't show that they're right.", "quantities": [{"quantity": "the barrier from the lowest earlier minimum on the surface to the saddle, in eV", "methods_and_checks": ["Plane-wave PAW DFT on slabs in VASP 6.6.1, with no zero-point terms. A learned potential proposed the structures, r²SCAN+rVV10 converged them, and any other method is a single point on those. This sort of step hasn't been checked against measurements. Where 17 of our saddles' energies from the gas were set against experiments, mostly for small molecules on silicon and metals, r²SCAN+rVV10 was off by 0.38 eV on average (70% of their mean size), and too low in 16. On the same structures the error was 0.30 eV (55%) in rev-vdW-DF2, 0.28 eV (51%) in RPBE. These checks, and any counts of repeated searches, are from calculations in our DFT code, another code. On our DFT code's structures for 81 cases, VASP's barriers and energies differed from that code's by a mean 0.016 eV in r²SCAN+rVV10 (1.4% of their mean size), by 0.009 eV or less in HSE06-D3(BJ) and RPBE (under 1%), and by 0.031 eV in rev-vdW-DF2 (3%). In the 38 quickest of 64 cases that were repeated whole, r²SCAN+rVV10's values differed by a median 0.013 eV (1%). But three of those searches ended with another path or site, and had values up to fourfold, or 1.5 eV, apart. RPBE has no dispersion term, so can put a state that dispersion binds, as it does a large adsorbed molecule, far too high. The methods' agreement is therefore also counted without it. A value “on a cluster” is a hybrid's on the slab, corrected to the named method on a cluster that is cut from it, and so isn't independent of that hybrid's."], "members": [{"member": "AlMe₂(OiPr) monomer", "r²SCAN+rVV10": 1.02, "CCSD(T) on a cluster": 1.19, "HSE06-D3(BJ)": 1.05, "rev-vdW-DF2": 1.02, "RPBE": 1.26, "ωB97M-V on a cluster": 1.17}, {"member": "AlMe₂Cl monomer", "r²SCAN+rVV10": 1.06, "HSE06-D3(BJ)": 1.07, "rev-vdW-DF2": 1.04, "RPBE": 1.26, "ωB97M-V on a cluster": 1.2}, {"member": "AlMe₃ monomer", "r²SCAN+rVV10": 0.91, "HSE06-D3(BJ)": 0.92, "rev-vdW-DF2": 0.88, "RPBE": 1.17, "ωB97M-V on a cluster": 1.04}], "agreement": {"margin": 0.03, "all methods but CCSD(T) on a cluster and RPBE and ωB97M-V on a cluster": {"on_each_member's_sign": {"agree": 3, "disagree": 0}, "on_each_pair's_order": {"agree": 2, "disagree": 0, "too_close_to_tell": 1}}, "all methods": {"on_each_member's_sign": {"agree": 3, "disagree": 0}, "on_each_pair's_order": {"agree": 2, "disagree": 0, "too_close_to_tell": 1}}, "HSE06-D3(BJ) against r²SCAN+rVV10": {"on_each_member's_sign": {"agree": 3, "disagree": 0}, "on_each_pair's_order": {"agree": 2, "disagree": 0, "too_close_to_tell": 1}, "mean_difference": 0.0167, "mean_absolute_difference_as_percent_of_the_mean_size": 1.7, "mean_absolute_difference_in_changes_between_members_as_percent_of_their_mean_size": 13.3}, "rev-vdW-DF2 against r²SCAN+rVV10": {"on_each_member's_sign": {"agree": 3, "disagree": 0}, "on_each_pair's_order": {"agree": 2, "disagree": 0, "too_close_to_tell": 1}, "mean_difference": -0.0167, "mean_absolute_difference_as_percent_of_the_mean_size": 1.7, "mean_absolute_difference_in_changes_between_members_as_percent_of_their_mean_size": 20.0}, "RPBE against r²SCAN+rVV10": {"on_each_member's_sign": {"agree": 3, "disagree": 0}, "on_each_pair's_order": {"agree": 2, "disagree": 0, "too_close_to_tell": 1}, "mean_difference": 0.233, "mean_absolute_difference_as_percent_of_the_mean_size": 23.4, "mean_absolute_difference_in_changes_between_members_as_percent_of_their_mean_size": 40.0}, "ωB97M-V on a cluster against r²SCAN+rVV10": {"on_each_member's_sign": {"agree": 3, "disagree": 0}, "on_each_pair's_order": {"agree": 2, "disagree": 0, "too_close_to_tell": 1}, "mean_difference": 0.14, "mean_absolute_difference_as_percent_of_the_mean_size": 14.0, "mean_absolute_difference_in_changes_between_members_as_percent_of_their_mean_size": 13.3}}}, {"quantity": "the largest rise on the whole way from the reactants to the products, any desorption included, in eV", "methods_and_checks": ["Plane-wave PAW DFT on slabs in VASP 6.6.1, with no zero-point terms. A learned potential proposed the structures, r²SCAN+rVV10 converged them, and any other method is a single point on those. This sort of step hasn't been checked against measurements. Where 17 of our saddles' energies from the gas were set against experiments, mostly for small molecules on silicon and metals, r²SCAN+rVV10 was off by 0.38 eV on average (70% of their mean size), and too low in 16. On the same structures the error was 0.30 eV (55%) in rev-vdW-DF2, 0.28 eV (51%) in RPBE. These checks, and any counts of repeated searches, are from calculations in our DFT code, another code. On our DFT code's structures for 81 cases, VASP's barriers and energies differed from that code's by a mean 0.016 eV in r²SCAN+rVV10 (1.4% of their mean size), by 0.009 eV or less in HSE06-D3(BJ) and RPBE (under 1%), and by 0.031 eV in rev-vdW-DF2 (3%). In the 38 quickest of 64 cases that were repeated whole, r²SCAN+rVV10's values differed by a median 0.013 eV (1%). But three of those searches ended with another path or site, and had values up to fourfold, or 1.5 eV, apart. RPBE has no dispersion term, so can put a state that dispersion binds, as it does a large adsorbed molecule, far too high. The methods' agreement is therefore also counted without it. A value “on a cluster” is a hybrid's on the slab, corrected to the named method on a cluster that is cut from it, and so isn't independent of that hybrid's."], "members": [{"member": "AlMe₂(OiPr) monomer", "r²SCAN+rVV10": 1.02, "CCSD(T) on a cluster": 1.19, "HSE06-D3(BJ)": 1.05, "rev-vdW-DF2": 1.02, "RPBE": 1.66, "ωB97M-V on a cluster": 1.17}, {"member": "AlMe₂Cl monomer", "r²SCAN+rVV10": 1.06, "HSE06-D3(BJ)": 1.07, "rev-vdW-DF2": 1.04, "RPBE": 1.46, "ωB97M-V on a cluster": 1.2}, {"member": "AlMe₃ monomer", "r²SCAN+rVV10": 0.91, "HSE06-D3(BJ)": 0.92, "rev-vdW-DF2": 0.88, "RPBE": 1.4, "ωB97M-V on a cluster": 1.04}], "agreement": {"margin": 0.03, "all methods but CCSD(T) on a cluster and RPBE and ωB97M-V on a cluster": {"on_each_member's_sign": {"agree": 3, "disagree": 0}, "on_each_pair's_order": {"agree": 2, "disagree": 0, "too_close_to_tell": 1}}, "all methods": {"on_each_member's_sign": {"agree": 3, "disagree": 0}, "on_each_pair's_order": {"agree": 2, "disagree": 1}}, "HSE06-D3(BJ) against r²SCAN+rVV10": {"on_each_member's_sign": {"agree": 3, "disagree": 0}, "on_each_pair's_order": {"agree": 2, "disagree": 0, "too_close_to_tell": 1}, "mean_difference": 0.0167, "mean_absolute_difference_as_percent_of_the_mean_size": 1.7, "mean_absolute_difference_in_changes_between_members_as_percent_of_their_mean_size": 13.3}, "rev-vdW-DF2 against r²SCAN+rVV10": {"on_each_member's_sign": {"agree": 3, "disagree": 0}, "on_each_pair's_order": {"agree": 2, "disagree": 0, "too_close_to_tell": 1}, "mean_difference": -0.0167, "mean_absolute_difference_as_percent_of_the_mean_size": 1.7, "mean_absolute_difference_in_changes_between_members_as_percent_of_their_mean_size": 20.0}, "RPBE against r²SCAN+rVV10": {"on_each_member's_sign": {"agree": 3, "disagree": 0}, "on_each_pair's_order": {"agree": 2, "disagree": 1}, "mean_difference": 0.51, "mean_absolute_difference_as_percent_of_the_mean_size": 51.2, "mean_absolute_difference_in_changes_between_members_as_percent_of_their_mean_size": 160.0}, "ωB97M-V on a cluster against r²SCAN+rVV10": {"on_each_member's_sign": {"agree": 3, "disagree": 0}, "on_each_pair's_order": {"agree": 2, "disagree": 0, "too_close_to_tell": 1}, "mean_difference": 0.14, "mean_absolute_difference_as_percent_of_the_mean_size": 14.0, "mean_absolute_difference_in_changes_between_members_as_percent_of_their_mean_size": 13.3}}}, {"quantity": "the saddle's energy from the gas, in eV", "methods_and_checks": ["Plane-wave PAW DFT on slabs in VASP 6.6.1, with no zero-point terms. A learned potential proposed the structures, r²SCAN+rVV10 converged them, and any other method is a single point on those. This sort of step hasn't been checked against measurements. Where 17 of our saddles' energies from the gas were set against experiments, mostly for small molecules on silicon and metals, r²SCAN+rVV10 was off by 0.38 eV on average (70% of their mean size), and too low in 16. On the same structures the error was 0.30 eV (55%) in rev-vdW-DF2, 0.28 eV (51%) in RPBE. These checks, and any counts of repeated searches, are from calculations in our DFT code, another code. On our DFT code's structures for 81 cases, VASP's barriers and energies differed from that code's by a mean 0.016 eV in r²SCAN+rVV10 (1.4% of their mean size), by 0.009 eV or less in HSE06-D3(BJ) and RPBE (under 1%), and by 0.031 eV in rev-vdW-DF2 (3%). In the 38 quickest of 64 cases that were repeated whole, r²SCAN+rVV10's values differed by a median 0.013 eV (1%). But three of those searches ended with another path or site, and had values up to fourfold, or 1.5 eV, apart. RPBE has no dispersion term, so can put a state that dispersion binds, as it does a large adsorbed molecule, far too high. The methods' agreement is therefore also counted without it. A value “on a cluster” is a hybrid's on the slab, corrected to the named method on a cluster that is cut from it, and so isn't independent of that hybrid's."], "members": [{"member": "AlMe₂(OiPr) monomer", "r²SCAN+rVV10": 0.47, "CCSD(T) on a cluster": 0.58, "HSE06-D3(BJ)": 0.37, "rev-vdW-DF2": 0.46, "RPBE": 1.66, "ωB97M-V on a cluster": 0.55}, {"member": "AlMe₂Cl monomer", "r²SCAN+rVV10": 0.48, "HSE06-D3(BJ)": 0.36, "rev-vdW-DF2": 0.45, "RPBE": 1.46, "ωB97M-V on a cluster": 0.56}, {"member": "AlMe₃ monomer", "r²SCAN+rVV10": 0.41, "HSE06-D3(BJ)": 0.31, "rev-vdW-DF2": 0.38, "RPBE": 1.4, "ωB97M-V on a cluster": 0.5}], "agreement": {"margin": 0.03, "all methods but CCSD(T) on a cluster and RPBE and ωB97M-V on a cluster": {"on_each_member's_sign": {"agree": 3, "disagree": 0}, "on_each_pair's_order": {"agree": 2, "disagree": 0, "too_close_to_tell": 1}}, "all methods": {"on_each_member's_sign": {"agree": 3, "disagree": 0}, "on_each_pair's_order": {"agree": 2, "disagree": 0, "too_close_to_tell": 1}}, "HSE06-D3(BJ) against r²SCAN+rVV10": {"on_each_member's_sign": {"agree": 3, "disagree": 0}, "on_each_pair's_order": {"agree": 2, "disagree": 0, "too_close_to_tell": 1}, "mean_difference": -0.107, "mean_absolute_difference_as_percent_of_the_mean_size": 23.5, "mean_absolute_difference_in_changes_between_members_as_percent_of_their_mean_size": 28.6}, "rev-vdW-DF2 against r²SCAN+rVV10": {"on_each_member's_sign": {"agree": 3, "disagree": 0}, "on_each_pair's_order": {"agree": 2, "disagree": 0, "too_close_to_tell": 1}, "mean_difference": -0.0233, "mean_absolute_difference_as_percent_of_the_mean_size": 5.1, "mean_absolute_difference_in_changes_between_members_as_percent_of_their_mean_size": 28.6}, "RPBE against r²SCAN+rVV10": {"on_each_member's_sign": {"agree": 3, "disagree": 0}, "on_each_pair's_order": {"agree": 2, "disagree": 0, "too_close_to_tell": 1}, "mean_difference": 1.05, "mean_absolute_difference_as_percent_of_the_mean_size": 232.4, "mean_absolute_difference_in_changes_between_members_as_percent_of_their_mean_size": 300.0}, "ωB97M-V on a cluster against r²SCAN+rVV10": {"on_each_member's_sign": {"agree": 3, "disagree": 0}, "on_each_pair's_order": {"agree": 2, "disagree": 0, "too_close_to_tell": 1}, "mean_difference": 0.0833, "mean_absolute_difference_as_percent_of_the_mean_size": 18.4, "mean_absolute_difference_in_changes_between_members_as_percent_of_their_mean_size": 14.3}}}, {"quantity": "the adsorption energy, in eV", "methods_and_checks": ["Plane-wave PAW DFT on slabs in VASP 6.6.1, with no zero-point terms. A learned potential proposed the structures, r²SCAN+rVV10 converged them, and any other method is a single point on those. This sort of step hasn't been checked against measurements. Where 17 of our saddles' energies from the gas were set against experiments, mostly for small molecules on silicon and metals, r²SCAN+rVV10 was off by 0.38 eV on average (70% of their mean size), and too low in 16. On the same structures the error was 0.30 eV (55%) in rev-vdW-DF2, 0.28 eV (51%) in RPBE. These checks, and any counts of repeated searches, are from calculations in our DFT code, another code. On our DFT code's structures for 81 cases, VASP's barriers and energies differed from that code's by a mean 0.016 eV in r²SCAN+rVV10 (1.4% of their mean size), by 0.009 eV or less in HSE06-D3(BJ) and RPBE (under 1%), and by 0.031 eV in rev-vdW-DF2 (3%). In the 38 quickest of 64 cases that were repeated whole, r²SCAN+rVV10's values differed by a median 0.013 eV (1%). But three of those searches ended with another path or site, and had values up to fourfold, or 1.5 eV, apart. RPBE has no dispersion term, so can put a state that dispersion binds, as it does a large adsorbed molecule, far too high. The methods' agreement is therefore also counted without it. A value “on a cluster” is a hybrid's on the slab, corrected to the named method on a cluster that is cut from it, and so isn't independent of that hybrid's."], "members": [{"member": "AlMe₂(OiPr) monomer", "r²SCAN+rVV10": -0.55, "CCSD(T) on a cluster": -0.61, "HSE06-D3(BJ)": -0.68, "rev-vdW-DF2": -0.56, "RPBE": 0.4, "ωB97M-V on a cluster": -0.61}, {"member": "AlMe₂Cl monomer", "r²SCAN+rVV10": -0.59, "HSE06-D3(BJ)": -0.71, "rev-vdW-DF2": -0.58, "RPBE": 0.2, "ωB97M-V on a cluster": -0.64}, {"member": "AlMe₃ monomer", "r²SCAN+rVV10": -0.5, "HSE06-D3(BJ)": -0.61, "rev-vdW-DF2": -0.5, "RPBE": 0.22, "ωB97M-V on a cluster": -0.54}], "agreement": {"margin": 0.03, "all methods but CCSD(T) on a cluster and RPBE and ωB97M-V on a cluster": {"on_each_member's_sign": {"agree": 3, "disagree": 0}, "on_each_pair's_order": {"agree": 2, "disagree": 0, "too_close_to_tell": 1}}, "all methods": {"on_each_member's_sign": {"agree": 0, "disagree": 3}, "on_each_pair's_order": {"agree": 0, "disagree": 1, "too_close_to_tell": 2}}, "HSE06-D3(BJ) against r²SCAN+rVV10": {"on_each_member's_sign": {"agree": 3, "disagree": 0}, "on_each_pair's_order": {"agree": 2, "disagree": 0, "too_close_to_tell": 1}, "mean_difference": -0.12, "mean_absolute_difference_as_percent_of_the_mean_size": 22.0, "mean_absolute_difference_in_changes_between_members_as_percent_of_their_mean_size": 22.2}, "rev-vdW-DF2 against r²SCAN+rVV10": {"on_each_member's_sign": {"agree": 3, "disagree": 0}, "on_each_pair's_order": {"agree": 2, "disagree": 0, "too_close_to_tell": 1}, "mean_difference": 0.0, "mean_absolute_difference_as_percent_of_the_mean_size": 1.2, "mean_absolute_difference_in_changes_between_members_as_percent_of_their_mean_size": 22.2}, "RPBE against r²SCAN+rVV10": {"on_each_member's_sign": {"agree": 0, "disagree": 3}, "on_each_pair's_order": {"agree": 1, "disagree": 1, "too_close_to_tell": 1}, "mean_difference": 0.82, "mean_absolute_difference_as_percent_of_the_mean_size": 150.0, "mean_absolute_difference_in_changes_between_members_as_percent_of_their_mean_size": 255.6}, "ωB97M-V on a cluster against r²SCAN+rVV10": {"on_each_member's_sign": {"agree": 3, "disagree": 0}, "on_each_pair's_order": {"agree": 2, "disagree": 0, "too_close_to_tell": 1}, "mean_difference": -0.05, "mean_absolute_difference_as_percent_of_the_mean_size": 9.1, "mean_absolute_difference_in_changes_between_members_as_percent_of_their_mean_size": 22.2}}}, {"quantity": "the reaction energy, in eV", "methods_and_checks": ["Plane-wave PAW DFT on slabs in VASP 6.6.1, with no zero-point terms. A learned potential proposed the structures, r²SCAN+rVV10 converged them, and any other method is a single point on those. This sort of step hasn't been checked against measurements. Where 17 of our saddles' energies from the gas were set against experiments, mostly for small molecules on silicon and metals, r²SCAN+rVV10 was off by 0.38 eV on average (70% of their mean size), and too low in 16. On the same structures the error was 0.30 eV (55%) in rev-vdW-DF2, 0.28 eV (51%) in RPBE. These checks, and any counts of repeated searches, are from calculations in our DFT code, another code. On our DFT code's structures for 81 cases, VASP's barriers and energies differed from that code's by a mean 0.016 eV in r²SCAN+rVV10 (1.4% of their mean size), by 0.009 eV or less in HSE06-D3(BJ) and RPBE (under 1%), and by 0.031 eV in rev-vdW-DF2 (3%). In the 38 quickest of 64 cases that were repeated whole, r²SCAN+rVV10's values differed by a median 0.013 eV (1%). But three of those searches ended with another path or site, and had values up to fourfold, or 1.5 eV, apart. RPBE has no dispersion term, so can put a state that dispersion binds, as it does a large adsorbed molecule, far too high. The methods' agreement is therefore also counted without it. A value “on a cluster” is a hybrid's on the slab, corrected to the named method on a cluster that is cut from it, and so isn't independent of that hybrid's."], "members": [{"member": "AlMe₂(OiPr) monomer", "r²SCAN+rVV10": 0.02, "CCSD(T) on a cluster": -0.02, "HSE06-D3(BJ)": -0.03, "rev-vdW-DF2": -0.03, "RPBE": 0.1, "ωB97M-V on a cluster": -0.02}, {"member": "AlMe₂Cl monomer", "r²SCAN+rVV10": 0.06, "HSE06-D3(BJ)": 0.01, "rev-vdW-DF2": 0.01, "RPBE": 0.15, "ωB97M-V on a cluster": 0.03}, {"member": "AlMe₃ monomer", "r²SCAN+rVV10": 0.01, "HSE06-D3(BJ)": -0.04, "rev-vdW-DF2": -0.04, "RPBE": 0.1}], "agreement": {"margin": 0.03, "all methods but CCSD(T) on a cluster and RPBE and ωB97M-V on a cluster": {"on_each_member's_sign": {"agree": 0, "disagree": 0, "too_close_to_tell": 3}, "on_each_pair's_order": {"agree": 2, "disagree": 0, "too_close_to_tell": 1}}, "all methods": {"on_each_member's_sign": {"agree": 0, "disagree": 1, "too_close_to_tell": 2}, "on_each_pair's_order": {"agree": 2, "disagree": 0, "too_close_to_tell": 1}}, "HSE06-D3(BJ) against r²SCAN+rVV10": {"on_each_member's_sign": {"agree": 0, "disagree": 0, "too_close_to_tell": 3}, "on_each_pair's_order": {"agree": 2, "disagree": 0, "too_close_to_tell": 1}, "mean_difference": -0.05, "mean_absolute_difference_as_percent_of_the_mean_size": null, "mean_absolute_difference_in_changes_between_members_as_percent_of_their_mean_size": 0.0}, "rev-vdW-DF2 against r²SCAN+rVV10": {"on_each_member's_sign": {"agree": 0, "disagree": 0, "too_close_to_tell": 3}, "on_each_pair's_order": {"agree": 2, "disagree": 0, "too_close_to_tell": 1}, "mean_difference": -0.05, "mean_absolute_difference_as_percent_of_the_mean_size": null, "mean_absolute_difference_in_changes_between_members_as_percent_of_their_mean_size": 0.0}, "RPBE against r²SCAN+rVV10": {"on_each_member's_sign": {"agree": 1, "disagree": 0, "too_close_to_tell": 2}, "on_each_pair's_order": {"agree": 2, "disagree": 0, "too_close_to_tell": 1}, "mean_difference": 0.0867, "mean_absolute_difference_as_percent_of_the_mean_size": null, "mean_absolute_difference_in_changes_between_members_as_percent_of_their_mean_size": 20.0}, "ωB97M-V on a cluster against r²SCAN+rVV10": {"on_each_member's_sign": {"agree": 0, "disagree": 0, "too_close_to_tell": 2}, "on_each_pair's_order": {"agree": 1, "disagree": 0}, "mean_difference": -0.035, "mean_absolute_difference_as_percent_of_the_mean_size": 87.5, "mean_absolute_difference_in_changes_between_members_as_percent_of_their_mean_size": 25.0}}}]}